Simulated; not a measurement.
{"formula": "Ba2Cu(BO3)2", "space_group": "C2/m", "property": "altermagnetism and spin splitting", "method": {"name": "r²SCAN+U (U = 3 eV on Cu)", "program": "dft", "known_error": "Its classing of a given order agreed with a second analysis for all 137 antiferromagnets in our tests, so it is as sure as the calculated order and structure."}, "notes": ["The remaining notes are on the crystal's structure and ground state.", "In our tests on ten oxides and oxychlorides of divalent Cu, the gap in r²SCAN with a U missed measured ones by 0.4 eV on average, and was from 1.0 too narrow to 0.4 too wide.", "r²SCAN+U can choose the wrong magnetic order, or give one to a crystal that really has none."], "caution": "The crystal's structure or ground state is in some doubt; see the notes after the results.", "values": {"is_altermagnet": false, "largest_spin_moment_within_a_sphere_μB": 0.67}, "structure": {"cell": {"a": 10.636, "b": 5.053, "c": 6.175, "beta": 115.51}, "sites": [["Ba", "4i", 0.1949, 0, 0.6949], ["Cu", "2a", 0, 0, 0], ["B", "4i", 0.4796, 0, 0.2232], ["O", "4i", 0.3419, 0, 0.1706], ["O", "8j", 0.0543, 0.2646, 0.2551]], "relaxed_in": "r²SCAN+U (U = 3 eV on Cu)", "starting_structure": "a calculated one from the Open Quantum Materials Database"}, "ground_state": {"method": "r²SCAN+U", "program": "dft", "energy_above_hull_meV_per_atom": 7, "magnetic_order": "antiferromagnetic"}, "notes_on_the_results": {"notes": ["In the calculated order, spins are opposed in all of the Cu–Cu pairs at 5.05 Å and in half at 5.89 Å. The real crystal's pattern can be another.", "It isn't an altermagnet, since a translation takes one spin's atoms to the other's, which makes the two spins' bands the same at every k-point. None of the orders that were searched is one.", "The remaining notes are on the crystal's structure and ground state.", "The crystal lies 7 meV per atom above another structure of this formula, one from the Materials Project in space group Pnma."]}}